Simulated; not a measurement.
{"formula": "MnGeP2", "space_group": "I-42d", "property": "relaxed structure and ground state", "method": {"name": "AM05", "program": "VASP 6.6.1", "in_general": "The crystal is relaxed with density functional theory in VASP, a plane-wave PAW code, using AM05, a GGA functional, with spin. DFT starts from a learned potential's guess (PET-MAD or PET-OMat) where that lies near the starting structure, and from the starting structure too where the guess goes far. A few collinear magnetic orders are tried wherever a moment survives, and the relaxation keeps the starting symmetry unless such an order lowers it. All this is at 0 K, for perfectly ordered crystals, without zero-point energy, spin–orbit coupling, a Hubbard U or long-range dispersion forces. VASP gives the energies, forces and stresses, and our own optimiser moves the atoms and the cell, with the stress corrected for the finite cutoff."}, "values": {"volume_Å3_per_atom": 19.34, "density_g_per_cm3": 4.07, "formation_energy_eV_per_atom": -0.026, "band_gap_eV": 0.2, "least_direct_gap_eV": 0.32, "magnetic_order": "antiferromagnetic", "net_spin_moment_μB_per_formula_unit": 0.0, "largest_atomic_spin_moment_μB": 3.17}, "structure": {"cell": {"a": 5.458, "c": 10.387}, "sites": [["Mn", "4a", 0, 0, 0], ["Ge", "4b", 0, 0, 0.5], ["P", "8d", 0.2476, 0.25, 0.125]], "relaxed_in": "AM05", "starting_structure": "a calculated one from the Alexandria database", "before_relaxation": {"space_group": "I-42d", "cell": {"a": 5.5, "c": 10.689}, "sites": [["Mn", "4a", 0, 0, 0], ["Ge", "4b", 0, 0, 0.5], ["P", "8d", 0.2387, 0.25, 0.125]]}}, "notes_on_the_results": {"notes": ["Relaxed MnGeP₂: space group I-42d, 8 atoms in the primitive cell, 19.34 Å³ per atom, 4.07 g/cm³", "Neighbours: Mn has 4 P at 2.32 Å [MnP₄ tetrahedron]. Ge has 4 P at 2.33 Å [GeP₄ tetrahedron]. P has 2 Mn at 2.32 Å and 2 Ge at 2.33 Å. The shortest Mn–Mn distance is 3.77 Å, Mn–Ge 3.77 Å and Ge–Ge 3.77 Å.", "Formation energy: −0.026 eV per atom, from fcc Mn (space group Fm-3m, not its usual form), Ge (space group Fd-3m) and black P (space group Cmce; measured enthalpies usually start from red P or else from white P, which lies higher).", "Magnetism: antiferromagnetic, with no net moment. Spins are opposed in all of the Mn–Mn pairs at 3.77 Å and in none at 5.46 Å. The spins form alternating (001) layers, 2.6 Å apart. The moments within atomic spheres, whose radii are about 0.4 of each atom's shortest bond and so grow with it, are Mn ±3.17 μB.", "This is the lowest state found from 19 collinear starts. On one structure close to the final one, rougher runs with fewer k-points give the states these energies in meV per Mn, by the share of Mn–Mn pairs that are opposed: this order (all at 3.77 Å and none at 5.46 Å), −251; 3/4 at 3.77 Å and half at 5.46 Å, −185; half at 3.77 Å and all at 5.46 Å, −93; half at 3.77 Å and none at 5.46 Å, −91; parallel, 0. With each relaxed and with the full k-points, this state lies 193 meV per Mn below parallel spins. The list leaves out further states, from −34 up.", "Band gap (AM05): 0.20 eV, indirect, from the zone-boundary point k = (0.5, 0.5, 0.5) to the zone-boundary point k = (0, 0, 1). The least direct gap is 0.32 eV, at a point near k = (0.05, 0.01, 1). Here k is in the reciprocal axes of the conventional cell."]}, "run_times": {"this_calculation": ["The learned potential PET-OMat, first guess at the structure, which DFT may not use (8 atoms): 13 s on 4 vCPUs (AMD EPYC).", "VASP, AM05 single point, 17 runs (8 atoms): from 25 s (147 k-points, light settings) to 88 s (147 k-points, spin-polarised) on 16 vCPUs, summing to 15 min.", "VASP, AM05 single point, 11 runs (16 atoms, spin-polarised, light settings): from 85 s (72 k-points) to 3.4 min (108 k-points) on 32 vCPUs, summing to 22 min.", "The learned potential PET-OMat, finite-difference Hessian to precondition DFT's relaxation, 4 runs (8 atoms): 10 to 12 s each on 4 vCPUs (AMD EPYC), summing to 42 s.", "VASP, AM05 relaxation, 4 runs (8 atoms, 147 k-points): from 2.4 min (5 steps) to 5.9 min (spin-polarised, 6 steps) on 16 vCPUs, summing to 17 min.", "VASP, AM05 single point with band energies (8 atoms, 147 k-points, bands at 150 k-points, spin-polarised): 3.2 min on 16 vCPUs (Intel Xeon).", "Together these used 21 vCPU-hours."]}}